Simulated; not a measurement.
{"material": "amorphous SiO₂/largely crystalline HfO₂ with an oxide layer of 75% Sr and 25% Li", "family": "dipole layers between amorphous silica and largely crystalline hafnia", "design": {"dopant": "Sr", "codopant": "Li", "share": 25}, "added_cations_1e14_per_cm2": {"Li": 1.81, "Sr": 5.44}, "method": "Learned potentials made this structure. NEP89 quenched the two films, and PET-MAD relaxed them, and then, with every mass set to 25 u, melted the middle of the stack at 5000 K, held it at 3200 K for 4.5 ps, cooled it to 1400 K in 9 ps and then to 100 K, and relaxed it. r²SCAN at 500 eV (PAW, Γ point, dipole correction) then relaxed it for up to 12 steps, towards 0.12 eV/Å. Atoms tagged 0 stayed where the potentials put them, and those tagged 2 moved as one body. The undoped stacks' and crystalline oxides' values were calculated beforehand in the DFT code, with the same PAW files. A threshold shift is the vacuum step of a blank, which is the same stack with a layer of HfO₂, less this stack's.", "check_against_measurements": "This method missed its check: for six elements, differences between mean shifts were 0.32 V off, where 0.25 was allowed and predicting no change gives 0.44. That supports a large change's direction, and not its size. The other quantities are unchecked. No measured shift was compared for Li. Measured with Sr alone, in other stacks: the most negative of five caps of unknown dose (Kirsch et al., Applied Physics Letters, 2008), whose shifts were 0.25 to 0.6 V in size (Sivasubramani et al., VLSI Symposium 2007).", "limits": "There is no silicon channel, gate metal or fixed charge, and the layer was put at the interface by hand. The potentials have no explicit long-range electrostatics. PET-MAD's energies favour large dipoles more than r²SCAN's do, so it probably exaggerates differences between layers. The slab's free faces can set its gap. The melt's height is fixed by an assumed volume for each oxide, which the added thickness mostly repeats.", "note": "This is one small glass. Its step scatters from glass to glass by 0.6 to 1.2 V, depending on the layer, so only the mean of many is a prediction. A state's shares are as the DFT code divides it among the atoms, and another division would give other shares.", "zero_of_the_shifts": "The blank only adds HfO₂ to HfO₂, which should shift nothing, yet its vacuum step lies 0.26 ± 0.05 V from that of the stack with no layer, for an unknown cause. So the zero of these shifts is unsure by about that much, and those from the blank were mostly more negative than the measured ones.", "threshold_shift_of_all_cells_V": {"mean": -1.219, "standard_error": 0.075, "cells": 128, "mean_from_the_stack_with_no_layer": -0.954}, "r2SCAN": {"vacuum_step_hafnia_less_silica_eV": -0.892, "slab_gap_eV": 4.035, "highest_filled_state_shares": {"O": 0.95, "Si": 0.01, "Hf": 0.02, "Sr": 0.02, "Li": 0.0}, "lowest_empty_state_shares": {"O": 0.4, "Si": 0.0, "Hf": 0.59, "Sr": 0.01, "Li": 0.0}, "threshold_shift_V": -0.398, "largest_force_left_eV_per_angstrom": 0.17, "dopants": {"Li": {"effective_coordination_number": 3.23, "oxygen_bond_angstrom": 1.911, "share_of_its_oxygens_on_Si": 0.43, "share_of_its_oxygens_on_Hf": 0.57}, "Sr": {"effective_coordination_number": 5.17, "oxygen_bond_angstrom": 2.509, "share_of_its_oxygens_on_Si": 0.47, "share_of_its_oxygens_on_Hf": 0.67}}, "Si_O_Si_bridges": 45, "oxygens_on_one_Si": 8, "O_O_bonds": 0}, "structure_from_the_learned_potentials": {"cell_angstrom": [10.5, 10.5, 29.0], "elements": "O O O Si O Si Si Si Si O O O Si O O Si O O Si O Si O O Si O Si O Si O Si O O O O O Si O O Si O Si O O O O O O Si O O O O O O O Si O Si Si Si Si O Si O O O O O Si O O O O Hf O Hf Hf O O O O O O O O O Hf Hf O O O Hf O Hf O O O O Hf O Hf O O O Hf O Hf Hf O O O O Hf Hf Hf O Hf Hf O Hf O O O Hf Hf Hf O O O Hf O Hf O O O O O O O O Hf O O O Sr Sr O Li O Sr O O Li O Sr O Sr O Sr", "tags": "101001111001011111000011000010001111110101010010000100011110101101010100221221221222211121211122222122112111212212211112111122121221112121111222111111111111111", "positions_angstrom": [[2.885, 5.01, 10.318], [8.64, 5.703, 7.711], [1.999, 9.708, 9.292], [5.654, 4.928, 6.901], [6.681, 10.021, 9.01], [6.006, 0.981, 9.288], [2.563, 2.474, 14.091], [3.272, 6.202, 11.328], [1.536, 4.768, 9.44], [6.353, 4.644, 8.347], [8.553, 8.902, 7.592], [1.876, 2.195, 12.618], [1.719, 0.686, 8.692], [8.578, 0.658, 12.063], [9.616, 6.687, 10.921], [9.654, 10.169, 12.85], [4.627, 0.706, 10.054], [0.574, 0.02, 12.098], [2.967, 1.622, 6.122], [2.766, 3.223, 5.811], [8.082, 9.222, 9.09], [2.188, 3.916, 8.18], [7.523, 7.799, 9.764], [1.824, 0.891, 11.625], [8.873, 7.211, 5.563], [7.969, 4.474, 8.557], [9.904, 9.843, 5.551], [2.728, 4.519, 6.765], [5.889, 0.281, 12.148], [0.227, 0.651, 6.092], [0.451, 7.987, 6.933], [4.494, 1.259, 5.629], [7.145, 2.531, 12.976], [9.186, 9.349, 10.241], [8.324, 4.527, 10.11], [2.893, 8.408, 9.509], [1.616, 1.496, 10.107], [7.289, 7.384, 12.145], [8.563, 2.838, 6.17], [3.177, 10.494, 11.945], [8.208, 5.837, 6.14], [6.971, 1.811, 10.308], [2.876, 1.287, 7.717], [4.928, 6.388, 11.274], [8.455, 3.114, 7.783], [5.592, 3.574, 6.035], [5.648, 6.502, 13.864], [9.53, 8.482, 6.379], [0.432, 0.506, 7.708], [6.58, 5.996, 6.092], [1.726, 0.815, 5.43], [1.69, 3.74, 14.667], [4.114, 5.325, 7.026], [0.811, 6.047, 8.719], [7.326, 1.817, 5.754], [8.598, 7.942, 11.142], [2.438, 7.485, 10.77], [4.624, 10.005, 11.243], [5.709, 7.292, 12.444], [1.43, 6.865, 7.467], [7.12, 1.363, 11.896], [1.761, 5.754, 6.316], [9.536, 5.078, 11.093], [0.372, 4.296, 10.466], [8.563, 4.352, 5.484], [2.936, 5.874, 12.846], [5.712, 1.647, 7.868], [4.413, 8.8, 9.968], [5.797, 2.002, 6.297], [9.284, 8.612, 12.573], [2.737, 7.598, 8.097], [9.898, 2.016, 5.788], [8.17, 3.117, 21.756], [9.644, 10.116, 23.141], [1.206, 6.205, 17.638], [9.646, 3.116, 23.141], [1.807, 8.366, 22.038], [4.297, 8.741, 19.388], [0.44, 4.864, 23.508], [2.92, 6.616, 21.753], [9.79, 2.389, 15.921], [5.641, 6.618, 21.559], [8.499, 1.368, 23.569], [3.248, 4.866, 23.567], [8.168, 6.619, 21.757], [1.402, 10.396, 17.581], [5.75, 2.961, 19.405], [2.265, 5.66, 14.658], [0.439, 8.367, 23.512], [6.887, 8.385, 19.883], [5.64, 10.116, 21.56], [5.602, 10.25, 19.429], [7.471, 8.104, 15.909], [0.206, 6.438, 19.28], [0.393, 3.116, 21.553], [5.688, 1.366, 23.516], [2.922, 3.116, 21.753], [8.499, 8.368, 23.57], [4.394, 3.115, 23.143], [8.935, 6.803, 18.356], [7.057, 1.368, 22.045], [3.246, 1.367, 23.566], [6.494, 9.988, 17.686], [0.857, 6.839, 14.9], [7.059, 4.867, 22.043], [1.568, 1.396, 19.995], [5.237, 6.983, 19.587], [0.388, 10.253, 19.285], [0.391, 10.115, 21.554], [6.625, 4.963, 19.807], [0.391, 6.617, 21.554], [8.5, 4.869, 23.568], [7.777, 8.436, 17.916], [7.055, 8.368, 22.046], [1.809, 4.865, 22.038], [3.569, 6.422, 18.824], [2.795, 4.91, 17.9], [0.888, 1.621, 16.596], [6.903, 3.224, 17.795], [4.391, 10.116, 23.144], [1.074, 8.306, 19.669], [6.255, 6.754, 17.864], [1.503, 4.838, 19.876], [5.791, 7.054, 15.834], [1.808, 1.367, 22.037], [9.644, 6.617, 23.141], [1.643, 3.088, 17.778], [5.688, 4.866, 23.513], [9.472, 4.464, 18.952], [4.392, 6.615, 23.143], [5.643, 3.116, 21.559], [0.34, 3.108, 19.453], [9.244, 9.623, 18.366], [4.57, 1.309, 18.941], [3.246, 8.366, 23.565], [7.292, 5.318, 15.975], [0.439, 1.367, 23.509], [6.947, 1.332, 19.974], [3.696, 5.548, 16.125], [10.027, 1.568, 18.498], [7.705, 5.075, 17.958], [2.919, 10.117, 21.754], [8.168, 10.117, 21.757], [5.687, 8.366, 23.518], [4.397, 10.394, 14.347], [8.096, 1.226, 17.151], [9.674, 0.113, 14.368], [5.764, 7.276, 9.672], [4.443, 8.445, 15.793], [9.683, 2.594, 13.561], [4.144, 2.561, 14.081], [2.199, 1.222, 15.092], [3.004, 2.108, 18.953], [9.332, 4.777, 12.644], [2.65, 8.312, 17.469], [4.872, 8.689, 12.446], [5.967, 4.038, 14.235], [4.047, 3.79, 18.9], [9.068, 6.823, 14.285]]}, "structure_after_r2SCAN": {"cell_angstrom": [10.5, 10.5, 29.0], "elements": "O O O Si O Si Si Si Si O O O Si O O Si O O Si O Si O O Si O Si O Si O Si O O O O O Si O O Si O Si O O O O O O Si O O O O O O O Si O Si Si Si Si O Si O O O O O Si O O O O Hf O Hf Hf O O O O O O O O O Hf Hf O O O Hf O Hf O O O O Hf O Hf O O O Hf O Hf Hf O O O O Hf Hf Hf O Hf Hf O Hf O O O Hf Hf Hf O O O Hf O Hf O O O O O O O O Hf O O O Sr Sr O Li O Sr O O Li O Sr O Sr O Sr", "tags": "101001111001011111000011000010001111110101010010000100011110101101010100221221221222211121211122222122112111212212211112111122121221112121111222111111111111111", "positions_angstrom": [[2.908, 5.018, 10.257], [8.64, 5.703, 7.711], [1.972, 9.711, 9.289], [5.654, 4.928, 6.901], [6.681, 10.021, 9.01], [6.024, 0.98, 9.285], [2.233, 2.454, 14.131], [3.277, 6.219, 11.248], [1.533, 4.77, 9.433], [6.353, 4.644, 8.347], [8.553, 8.902, 7.592], [1.664, 2.151, 12.606], [1.719, 0.686, 8.692], [8.571, 0.677, 12.309], [9.62, 6.777, 10.868], [9.717, 10.135, 12.915], [4.647, 0.764, 10.073], [0.559, -0.096, 12.032], [2.967, 1.622, 6.122], [2.766, 3.223, 5.811], [8.082, 9.222, 9.09], [2.188, 3.916, 8.18], [7.53, 7.801, 9.749], [1.755, 0.877, 11.603], [8.873, 7.211, 5.563], [7.969, 4.474, 8.557], [9.904, 9.843, 5.551], [2.728, 4.519, 6.765], [5.903, 0.244, 12.135], [0.227, 0.651, 6.092], [0.451, 7.987, 6.933], [4.494, 1.259, 5.629], [7.037, 2.606, 12.834], [9.104, 9.432, 10.303], [8.345, 4.554, 10.106], [2.884, 8.428, 9.493], [1.571, 1.502, 10.092], [7.232, 7.451, 12.13], [8.563, 2.838, 6.17], [3.146, 10.546, 11.923], [8.208, 5.837, 6.14], [7.073, 1.726, 10.291], [2.876, 1.287, 7.717], [4.915, 6.452, 11.118], [8.455, 3.114, 7.783], [5.592, 3.574, 6.035], [5.503, 6.406, 13.673], [9.53, 8.482, 6.379], [0.432, 0.506, 7.708], [6.58, 5.996, 6.092], [1.726, 0.815, 5.43], [1.304, 3.761, 14.506], [4.114, 5.325, 7.026], [0.811, 6.047, 8.719], [7.326, 1.817, 5.754], [8.565, 7.99, 11.165], [2.418, 7.505, 10.744], [4.604, 10.042, 11.245], [5.642, 7.312, 12.347], [1.43, 6.865, 7.467], [7.112, 1.33, 11.896], [1.761, 5.754, 6.316], [9.537, 5.176, 11.068], [0.383, 4.36, 10.507], [8.563, 4.352, 5.484], [2.936, 5.85, 12.754], [5.712, 1.647, 7.868], [4.39, 8.868, 9.932], [5.797, 2.002, 6.297], [9.226, 8.616, 12.643], [2.737, 7.598, 8.097], [9.898, 2.016, 5.788], [7.304, 2.919, 21.505], [8.778, 9.918, 22.89], [0.366, 5.951, 17.37], [8.779, 2.918, 22.89], [0.94, 8.168, 21.787], [3.475, 8.52, 19.046], [-0.426, 4.666, 23.257], [2.053, 6.418, 21.502], [8.978, 2.17, 15.694], [4.774, 6.42, 21.308], [7.632, 1.169, 23.318], [2.381, 4.668, 23.316], [7.302, 6.421, 21.506], [0.678, 10.092, 17.35], [4.864, 2.777, 19.153], [1.906, 5.675, 14.4], [-0.427, 8.168, 23.26], [6.033, 8.209, 19.666], [4.773, 9.918, 21.309], [4.738, 10.05, 19.168], [6.866, 8.012, 15.772], [-0.558, 6.225, 19.06], [-0.473, 2.917, 21.302], [4.822, 1.168, 23.265], [2.056, 2.918, 21.502], [7.633, 8.17, 23.319], [3.527, 2.917, 22.892], [8.146, 6.621, 18.246], [6.191, 1.169, 21.794], [2.38, 1.169, 23.315], [5.71, 9.81, 17.451], [0.612, 6.958, 14.786], [6.192, 4.669, 21.792], [0.8, 1.191, 19.74], [4.38, 6.76, 19.321], [-0.326, 10.025, 19.061], [-0.476, 9.917, 21.303], [5.77, 4.766, 19.594], [-0.475, 6.418, 21.303], [7.634, 4.671, 23.317], [7.017, 8.276, 17.808], [6.189, 8.169, 21.795], [0.943, 4.666, 21.787], [2.729, 6.149, 18.59], [1.964, 4.65, 17.594], [0.056, 1.177, 16.222], [5.999, 3.106, 17.54], [3.524, 9.918, 22.893], [0.316, 8.072, 19.458], [5.497, 6.576, 17.65], [0.688, 4.617, 19.62], [5.239, 6.9, 15.63], [0.941, 1.168, 21.786], [8.778, 6.418, 22.89], [0.811, 2.832, 17.448], [4.822, 4.667, 23.262], [8.662, 4.202, 18.707], [3.525, 6.417, 22.892], [4.777, 2.917, 21.308], [-0.412, 2.866, 19.138], [8.484, 9.432, 18.21], [3.756, 1.1, 18.596], [2.38, 8.168, 23.314], [6.744, 5.207, 15.832], [-0.427, 1.169, 23.258], [6.09, 1.152, 19.706], [3.101, 5.418, 15.97], [9.296, 1.291, 18.234], [6.944, 4.888, 17.814], [2.052, 9.918, 21.502], [7.302, 9.919, 21.506], [4.821, 8.168, 23.267], [3.983, 10.279, 14.404], [7.266, 1.149, 17.121], [9.958, 0.0, 14.457], [5.736, 7.421, 9.552], [3.784, 8.176, 15.471], [9.463, 2.758, 13.46], [3.82, 2.471, 14.157], [1.793, 1.255, 15.132], [2.16, 1.831, 18.524], [9.299, 4.942, 12.63], [1.861, 8.008, 17.075], [4.792, 8.699, 12.406], [5.636, 3.929, 14.063], [3.143, 3.543, 18.678], [8.725, 6.824, 14.361]]}, "run_times": ["melt and quench of 2 cells with the learned potential PET-MAD, 64 runs (159 atoms): 2,457 to 6,247 s each on 4 vCPUs (AMD EPYC, Intel Xeon).", "r²SCAN relaxation, 128 runs (159 atoms): 148 to 805 s each on 16 vCPUs (AMD EPYC, Intel Xeon).", "HSE06 single point, 4 runs (159 atoms): 485 to 818 s each on 16 vCPUs (AMD EPYC, Intel Xeon)."]}